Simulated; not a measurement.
{"formula": "LaCu2F8", "space_group": "C2", "property": "Bader charges", "method": {"name": "r²SCAN, with Bader's analysis of the density", "program": "our DFT code", "known_error": "In our tests on over 100 crystals, our DFT code's and VASP's mean charges of an element differed by 0.01 e in the median, and by about 0.3 e at most, in perchlorates, where our DFT code's match a calculation with all the electrons."}, "notes": ["A Bader charge is not an oxidation state: in a salt it's usually smaller, and in an alloy it also counts how the atoms share the space.", "Our own script averages the atoms' charges, and gives any maximum of the density on a bond between two like atoms of a non-metal or metalloid to those atoms.", "Electrons between the atoms, as in an electride, count as an atom's unless the density has a maximum there.", "The remaining notes are on the crystal's structure and ground state.", "Without a U, r²SCAN can turn an insulating oxide or halide with moments into a metal.", "r²SCAN can give a metal moments that are too large, or that the real one lacks, and can choose the wrong order."], "caution": "The crystal's structure or ground state is in some doubt; see the notes after the results.", "structure": {"cell": {"a": 11.664, "b": 4.696, "c": 5.449, "beta": 107.34}, "sites": [["La", "2a", 0, 0, 0], ["Cu", "4c", 0.245, 0.0725, 0.7406], ["F", "4c", 0.093, 0.2082, 0.7108], ["F", "4c", 0.0981, 0.4367, 0.1945], ["F", "4c", 0.1861, 0.9106, 0.3925], ["F", "4c", 0.1888, 0.7661, 0.9247]], "relaxed_in": "r²SCAN", "starting_structure": "a calculated one from the Alexandria database"}, "values": {"mean_charges_e": {"La": 2.42, "Cu": 1.62, "F": -0.71}, "mean_basin_volumes_Å3": {"La": 18.6, "Cu": 7.7, "F": 13.1}}, "ground_state": {"method": "r²SCAN", "program": "our DFT code", "energy_above_hull_meV_per_atom": null, "magnetic_order": "ferromagnetic", "kind_of_order_is_decided_in_this_method": false}, "notes_on_the_results": {"notes": ["The basins leave out 2% of the cell, where the density is under 0.001 electrons per bohr³.", "The remaining notes are on the crystal's structure and ground state.", "The crystal's relaxation began in space group I222 with 11 atoms in the primitive cell, and didn't keep that symmetry.", "The magnetic order is undecided, since the lowest states are too close to rank with confidence.", "The ground state's Fermi level lies about 0.5 eV above a gap of about 0.4 eV, with 1 electron between them for every 11 atoms."]}, "run_times": {"this_property": ["Our DFT code, r²SCAN single point with Bader charges (22 atoms, 384 k-points, spin-polarised): 24 min on 4 vCPUs (Intel Xeon)."]}}